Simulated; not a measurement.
{"material": "amorphous Ni₅₉Nb₂₈Si₁₃", "family": "amorphous metals", "design": {"base": "Ni", "second": "Si", "second_percent": 13, "third": "Nb", "third_percent": 28, "fourth": null, "fourth_percent": 0}, "nominal_atomic_percent": {"Nb": 28.0, "Ni": 59.0, "Si": 13.0}, "method": "One cell of this glass, which learned potentials quenched from the melt and DFT then relaxed. One cell's values scatter about the glass's. So fast a quench leaves more disorder than a real glass has, and the composition may really crystallise or unmix. VASP then calculated the cells in r²SCAN at one k-point, without spin. A cell counts as relaxed if no force is over 0.15 eV/Å. For the moduli, our DFT code relaxed the atoms of this cell further, to a tolerance of 0.01 eV/Å, in r²SCAN at one k-point, at VASP's volume and with spin treated as in VASP. No atom moved by more than 0.03 Å. Our DFT code then relaxed the atoms again under each of six strains, at ±1%. A cell gives no moduli if an atom then moves by over 0.15 Å. One k-point is coarse for a metal, so a finer mesh could move the moduli either way. The moduli are Voigt's averages, an upper bound. Neighbours are counted within the mean of their solid-angle shells, and their means are over the atoms. The mean bond length averages each kind of bond's median. The formation energy is from the elements' crystals and molecules, whose runs had their own cutoff and k-meshes, with no correction.", "check_against_measurements": {"summary": "Against measurements on amorphous metals, this method's mean error, and its root-mean-square error in a change, were: density 3% high and 9% (31 cases); Young's modulus 9% low and 17% (58 cases, and 2 with no value). Over amorphous materials of all sorts, they were 1% high and 2% for 50 bond lengths, and 1% high and 13% for 53 coordination numbers. No formation energy or thermal conductivity was compared. Magnetisations were compared almost only for alloys rich in Fe, Co and Ni. The spins start parallel, so a dilute alloy can keep a moment here and really be no ferromagnet, as Co₄₅Y₅₅ did, with 0.12 T. Moduli for which DFT relaxed the atoms under strain, as here, weren't compared with measurements. In those that were, a learned potential proposed how the atoms shift, which relaxes them less fully, and so gives stiffer values. So this record's method is probably further below measured moduli, on average, than that comparison shows.", "properties": {"density": {"bar": "missed, with an error in a change of 9%, against a bar of 5.5% and 80% for predicting no change", "least_change_taken_as_resolved": "10%"}, "Young's modulus": {"bar": "unchecked", "least_change_taken_as_resolved": "22%"}}}, "atoms_in_the_cell": {"Nb": 28, "Ni": 59, "Si": 13}, "density_g_per_cm3": 8.352, "youngs_modulus_gpa": 128.451, "mean_coordination": 12.22, "mean_bond_length_angstrom": 2.62, "formation_energy_ev_per_atom": -0.258, "bulk_modulus_gpa": 209.096, "shear_modulus_gpa": 45.953, "failures": [], "structure_from_the_learned_potential": {"cubic_cell_side_angstrom": 10.846, "positions_angstrom": {"Nb": [[8.714, 4.693, 2.19], [2.708, 3.42, 10.738], [1.412, 2.003, 4.809], [5.207, 0.093, 8.755], [8.182, 1.999, 0.994], [3.023, 7.676, 1.113], [5.576, 3.035, 7.731], [0.591, 4.242, 6.674], [2.021, 10.082, 0.651], [5.14, 9.909, 2.067], [0.021, 5.941, 4.231], [2.282, 4.015, 2.995], [3.022, 7.901, 8.869], [3.25, 7.481, 5.495], [0.994, 10.522, 3.119], [7.607, 5.689, 4.699], [4.2, 5.296, 1.316], [0.686, 5.484, 1.208], [0.038, 6.642, 8.812], [9.801, 2.271, 9.451], [7.175, 8.459, 3.784], [2.813, 4.924, 7.955], [0.055, 10.204, 9.039], [10.558, 10.452, 5.672], [4.658, 2.837, 4.291], [9.391, 3.59, 5.197], [5.614, 2.804, 0.075], [7.545, 6.634, 9.11]], "Ni": [[9.525, 6.094, 6.566], [6.249, 0.315, 0.192], [9.185, 7.139, 2.682], [8.08, 9.848, 5.677], [0.896, 8.32, 4.693], [7.406, 7.642, 0.976], [5.981, 1.38, 2.343], [9.166, 8.473, 9.896], [1.904, 0.602, 7.128], [7.544, 7.556, 6.682], [2.576, 4.982, 5.279], [7.689, 9.505, 8.18], [7.96, 9.99, 1.472], [9.553, 9.545, 3.334], [2.371, 10.206, 5.194], [2.865, 8.972, 3.207], [8.643, 10.796, 10.131], [3.834, 0.898, 0.112], [0.678, 8.007, 2.356], [7.195, 5.075, 7.071], [4.436, 9.381, 10.554], [9.26, 4.636, 10.561], [5.522, 8.406, 8.424], [10.763, 3.475, 3.071], [5.235, 7.087, 10.436], [2.412, 6.525, 3.298], [3.139, 2.866, 6.484], [4.793, 7.596, 3.084], [5.06, 6.223, 7.766], [0.601, 4.275, 9.492], [5.615, 7.152, 5.441], [4.634, 5.385, 3.858], [1.361, 1.377, 10.268], [9.802, 8.486, 7.322], [10.552, 1.786, 6.947], [1.585, 1.756, 1.925], [8.246, 2.751, 7.385], [4.7, 9.497, 4.649], [6.832, 5.268, 0.391], [10.837, 3.077, 0.744], [2.297, 5.946, 10.228], [7.81, 2.632, 3.483], [7.286, 3.948, 9.319], [6.153, 3.911, 2.398], [3.584, 0.586, 3.378], [3.586, 2.014, 8.795], [0.74, 7.908, 10.736], [6.058, 0.721, 4.682], [2.705, 10.445, 9.131], [9.949, 1.294, 3.312], [3.931, 2.517, 1.929], [8.549, 1.313, 5.409], [7.2, 1.567, 9.211], [10.402, 0.649, 0.879], [9.358, 7.854, 5.022], [6.723, 3.196, 5.527], [1.131, 6.726, 6.582], [3.773, 9.599, 7.064], [6.662, 0.822, 6.913]], "Si": [[4.088, 0.791, 5.998], [6.011, 9.338, 6.443], [4.987, 4.99, 9.631], [10.142, 9.289, 1.03], [6.446, 6.218, 2.44], [9.423, 6.753, 0.404], [9.215, 4.628, 8.222], [4.899, 4.912, 5.993], [1.429, 8.998, 7.047], [7.869, 0.29, 3.405], [6.789, 9.107, 10.265], [1.46, 2.459, 8.288], [8.832, 0.476, 7.658]]}}, "structure_relaxed_by_dft": {"cubic_cell_side_angstrom": 10.853, "positions_angstrom": {"Nb": [[8.7, 4.78, 2.18], [2.781, 3.401, 10.616], [1.244, 2.077, 4.784], [5.235, 0.098, 8.788], [8.213, 2.094, 0.971], [3.069, 7.673, 1.144], [5.532, 3.032, 7.749], [0.573, 4.276, 6.666], [2.114, 10.06, 0.699], [5.166, 9.945, 2.104], [0.019, 5.916, 4.209], [2.158, 3.977, 2.972], [3.036, 7.807, 8.814], [3.225, 7.455, 5.52], [0.997, 10.571, 3.125], [7.605, 5.78, 4.69], [4.169, 5.278, 1.378], [0.744, 5.515, 1.177], [0.031, 6.633, 8.84], [9.827, 2.286, 9.483], [7.144, 8.432, 3.812], [2.847, 4.893, 7.892], [0.06, 10.193, 9.076], [10.563, 10.457, 5.667], [4.521, 2.843, 4.361], [9.326, 3.639, 5.234], [5.657, 2.787, 0.111], [7.557, 6.594, 9.158]], "Ni": [[9.513, 6.109, 6.568], [6.296, 0.314, 0.234], [9.222, 7.205, 2.664], [8.094, 9.854, 5.656], [0.901, 8.361, 4.708], [7.404, 7.572, 0.948], [5.954, 1.424, 2.358], [9.168, 8.473, 9.907], [1.874, 0.569, 7.16], [7.575, 7.584, 6.73], [2.534, 4.968, 5.239], [7.723, 9.547, 8.188], [7.994, 9.894, 1.439], [9.541, 9.545, 3.327], [2.404, 10.267, 5.203], [2.849, 8.992, 3.219], [8.715, 10.827, 10.161], [3.833, 0.909, 0.071], [0.684, 8.039, 2.37], [7.197, 5.078, 7.06], [4.478, 9.353, 10.576], [9.319, 4.625, 10.579], [5.577, 8.385, 8.41], [10.559, 3.377, 2.956], [5.198, 7.046, 10.426], [2.394, 6.511, 3.297], [3.019, 2.791, 6.471], [4.767, 7.608, 3.169], [5.087, 6.203, 7.832], [0.644, 4.328, 9.46], [5.576, 7.225, 5.572], [4.626, 5.401, 3.901], [1.416, 1.299, 10.211], [9.848, 8.501, 7.327], [10.525, 1.784, 6.933], [1.696, 1.718, 1.868], [8.209, 2.757, 7.377], [4.706, 9.528, 4.668], [6.816, 5.194, 0.421], [0.215, 3.109, 0.654], [2.42, 5.954, 10.251], [7.883, 2.626, 3.446], [7.316, 3.929, 9.334], [6.157, 3.941, 2.536], [3.542, 0.598, 3.361], [3.517, 1.871, 8.71], [0.764, 7.951, 10.73], [6.005, 0.785, 4.698], [2.684, 10.324, 9.114], [9.872, 1.194, 3.273], [3.925, 2.557, 1.932], [8.547, 1.304, 5.376], [7.226, 1.526, 9.224], [10.492, 0.732, 0.863], [9.39, 7.857, 5.02], [6.687, 3.232, 5.447], [1.057, 6.782, 6.6], [3.81, 9.569, 7.072], [6.656, 0.845, 6.891]], "Si": [[4.151, 0.809, 6.164], [6.049, 9.4, 6.465], [4.963, 4.943, 9.668], [10.201, 9.371, 1.008], [6.398, 6.251, 2.439], [9.475, 6.78, 0.405], [9.224, 4.619, 8.209], [4.956, 4.951, 6.014], [1.469, 9.047, 7.054], [7.775, 0.242, 3.356], [6.824, 9.106, 10.265], [1.402, 2.469, 8.273], [8.819, 0.508, 7.654]]}}, "run_times": ["tight r²SCAN relaxation in our DFT code, 6 runs (100 atoms): 32 to 68 s each on 16 vCPUs (AMD EPYC, Intel Xeon).", "r²SCAN relaxations in our DFT code at a strain of each sign, 21 runs (100 atoms): 54 to 178 s each on 16 vCPUs (AMD EPYC, Intel Xeon)."]}